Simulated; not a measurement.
{"formula": "CrNi3Pd12", "space_group": "P4/mmm", "property": "magnetic ground state among collinear orders", "method": {"name": "r²SCAN", "program": "dft", "known_error": "On metals of V to Ni other than oxides and halides in our tests, it told rightly whether a magnet has a net moment or is an antiferromagnet in 82 of 96, made strong magnets' net moments 14% too large on average, and gave moments to 13 of 22 that have no magnetic order. Its competing phases and elements may have used any of our builds. Put on one zero, their energies agreed within 0.13 meV per atom in nine of ten, but about one magnetic run in fifty ended in another state."}, "notes": ["The moments are spins alone, and a site's is that within a sphere whose radius is about 0.4 of its atom's shortest bond.", "A label such as Ni1 counts that element's sites, in the structure's order.", "Moments that are too large can reverse the polarisation's sign, as they do in iron.", "r²SCAN puts the magnetic metals Cr, Fe and Co too low in energy beside many of their compounds, so one that has been made can seem unstable, most of all where that element is among its competing phases.", "In our tests r²SCAN made most magnetic metals' net moments too large, a few by over half. A weak moment can be several times too large, and even a large one may not be real."], "caution": "Some of these results are doubtful; see the notes after them.", "structure": {"cell": {"a": 3.84, "c": 15.401}, "sites": [["Cr", "1a", 0, 0, 0], ["Ni", "1b", 0, 0, 0.5], ["Ni", "2g", 0, 0, 0.2529], ["Pd", "1c", 0.5, 0.5, 0], ["Pd", "1d", 0.5, 0.5, 0.5], ["Pd", "2h", 0.5, 0.5, 0.2525], ["Pd", "4i", 0, 0.5, 0.1285], ["Pd", "4i", 0, 0.5, 0.3763]], "relaxed_in": "r²SCAN", "starting_structure": "a calculated one from the Alexandria database"}, "values": {"magnetic_order": "ferrimagnetic", "kind_of_order_is_decided_in_this_method": true, "net_moment_μB_per_formula_unit": 2.79, "magnetisation_T": 0.14, "site_moments_μB": {"Cr": -3.32, "Ni1": 1.03, "Ni2": 1.06, "Pd1": 0.14, "Pd2": 0.39, "Pd3": 0.33, "Pd4": 0.24, "Pd5": 0.37}, "spin_polarisation_at_fermi_level_percent": -66, "list_of_orders": [{"order": "parallel spins on Cr with Ni1 and Ni2 opposed", "energy_meV_per_magnetic_atom": -18.4}, {"order": "parallel spins", "energy_meV_per_magnetic_atom": 0}, {"order": "spins opposed in none of the Cr–Cr pairs at 3.85 Å and half at 15.34 Å", "energy_meV_per_magnetic_atom": 33}, {"order": "spins opposed in half of the Cr–Cr pairs at 3.85 Å and none at 15.34 Å", "energy_meV_per_magnetic_atom": 34}, {"order": "spins opposed in all of the Cr–Cr pairs at 3.85 Å and none at 15.34 Å", "energy_meV_per_magnetic_atom": 38}]}, "ground_state": {"method": "r²SCAN", "program": "dft", "energy_above_hull_meV_per_atom": 48}, "notes_on_the_results": {"notes": ["By their coarse meshes of k-points, the list's energies can be several meV off.", "The polarisation is averaged over about 0.1 eV, and is negative since it favours the minority spin.", "Spins are parallel out to 3.84 Å, and opposed in all of the Cr–Ni2 pairs at 3.90 Å and in none of the Ni1–Ni2 pairs at 5.41 Å.", "This is the lowest state found from eight collinear starts. The list's distances and energies, per Cr or Ni atom, are from rougher runs with fewer k-points, on the structure relaxed from parallel spins. With the two compared states relaxed and with the full k-points, the best other state whose large spins aren't parallel (spins opposed in half of the pairs at 3.85 Å and none at 15.34 Å) lies 23 meV per Cr or Ni atom higher. The list leaves out further states, from +39 up."]}}